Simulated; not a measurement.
{"formula": "Gd2V2O7", "space_group": "P-1", "property": "effective masses", "method": {"name": "r²SCAN+U without spin–orbit coupling or phonons, as the bare bands' conductivity masses, averaged over each edge's carriers at 300 K", "program": "The DFT code and BoltzTraP2 26.3.1"}, "notes": ["A carrier's mass is the harmonic mean over directions.", "The distance to the next band is the least at one k-point, among the states within 0.1 eV of the edge.", "A density-of-states mass is that of one band with both spins which would hold as many carriers.", "Spin–orbit coupling on its heavy atoms can change the masses markedly.", "The moments are held in their order, which a real crystal may have lost at 300 K. Another order, even of nearly the same energy, can halve or double a heavy mass.", "These masses can depend strongly on the U, and with the same U two codes differed by a quarter in one of our tests. Real carriers in such a crystal may hop as small polarons, which are left out.", "Coordinates of k are in the reciprocal axes of the conventional cell.", "The remaining notes are on the crystal's structure and ground state.", "In our tests on oxides, the gap in r²SCAN with a U missed measured ones by 0.5 eV on average, and was about as often too wide as too narrow.", "r²SCAN+U can choose the wrong magnetic order, or give one to a crystal that really has none."], "caution": "Some of these results are doubtful; see the notes after them.", "values": {"electron_mass_mₑ": 8.4, "electron_masses_by_direction_mₑ": {"at 12° from a": 4.1, "at 16° from the normal to the ab plane": 14, "at 9° from the normal to the ac plane": 25}, "electron_density_of_states_mass_mₑ": 6.3, "effective_density_of_conduction_states_at_300_K_per_cm3": 4e+20, "conduction_bottom_at": "zone-boundary point k = (0, 0.5, 0.5)", "distance_to_the_next_conduction_band_of_its_spin_eV": 0.0, "distance_to_the_conduction_bottom_of_the_other_spin_eV": 0.63, "hole_mass_mₑ": 8.6, "hole_masses_by_direction_mₑ": {"at 4° from c": 4.9, "at 9° from the normal to the bc plane": 12, "at 6° from the normal to the ac plane": 17}, "hole_density_of_states_mass_mₑ": 6.9, "effective_density_of_valence_states_at_300_K_per_cm3": 4.6e+20, "valence_top_at": "near k = (0.44, −0.27, 0.44)", "distance_to_the_next_valence_band_of_its_spin_eV": 0.01, "distance_to_the_valence_top_of_the_other_spin_eV": 2.51}, "structure": {"cell": {"a": 6.733, "b": 6.869, "c": 6.933, "alpha": 87.02, "beta": 63.43, "gamma": 85.34}, "sites": [["Gd", "2i", 0.2224, 0.4093, 0.2227], ["Gd", "2i", 0.2437, 0.8452, 0.828], ["V", "2i", 0.2242, 0.9274, 0.3469], ["V", "2i", 0.3111, 0.3368, 0.7076], ["O", "2i", 0.0195, 0.8854, 0.6382], ["O", "2i", 0.1408, 0.1819, 0.9313], ["O", "2i", 0.1528, 0.4633, 0.5912], ["O", "2i", 0.2327, 0.7594, 0.1743], ["O", "2i", 0.3791, 0.5154, 0.8524], ["O", "2i", 0.403, 0.1312, 0.236], ["O", "2i", 0.4451, 0.8099, 0.445]], "relaxed_in": "r²SCAN+U (U = 1 eV on V)", "starting_structure": "a calculated one from the Alexandria database"}, "ground_state": {"method": "r²SCAN+U", "program": "dft", "energy_above_hull_meV_per_atom": 80, "magnetic_order": "ferrimagnetic", "kind_of_order_is_decided_in_this_method": false}, "notes_on_the_results": {"notes": ["The gap of these bands, 1.11 eV, is well under HSE06's, 2.67, but HSE06 can overstate the gaps of such compounds, so either may be the nearer.", "The remaining notes are on the crystal's structure and ground state.", "Another structure of this formula, one from the Materials Project in space group Fd-3m, lies 18 meV per atom below the crystal.", "The magnetic order is undecided, since the lowest states are too close to rank with confidence.", "The gap depends on the order: in r²SCAN+U and on the same k-points, another state, with opposed spins and no net moment, has a gap that is 0.12 eV wider."], "on_the_method": {"known_error": "We have no test on magnets or on bands as narrow as its electrons' and holes', whose masses depend strongly on the functional and the U, and whose real carriers often hop as small polarons."}}, "run_times": {"this_property": ["r²SCAN+U single point with band energies, 6 runs (22 atoms, 180 k-points, spin-polarised): from 64 s (bands at 7 k-points) to 3.0 min (bands at 320 k-points) on 16 vCPUs (AMD EPYC), summing to 12 min.", "BoltzTraP2, band interpolation and Boltzmann transport (22 atoms, 7 bands, 371 irreducible k-points): 14 s on 4 vCPUs (Intel Xeon).", "Together these used 3.2 vCPU-hours."]}}